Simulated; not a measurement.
{"formula": "Sc2MgZn3", "space_group": "P-3m1", "property": "optical response and colour of a metal", "method": {"name": "r²SCAN", "program": "dft", "known_error": "In our tests on 21 metals, its reflectance near 633 nm missed the measured one by 4 percentage points in the median, but by 19 to 28 in copper, TiN and AuAl₂, and in an earlier test by 38 in VN."}, "notes": ["The spectrum is that of independent particles, without local fields or spin–orbit coupling. The free electrons' damping isn't calculated, but taken as 0.1 eV. The transitions between bands are smeared by 0.1 eV, and their lifetimes, which would smooth peaks and dips, are left out.", "A reflectance is a flat surface's at normal incidence, and the colour is that of its mirror reflection in daylight. They and ε are means over polarisations. The film is free-standing and has that mean ε, and the sunlight is AM1.5G. The sphere is far smaller than the wavelength, and a value for a range is a mean over photon energy. The dip is the lowest clear local minimum from 390 to 750 nm, and its place is only rough.", "The lowest plasmon is taken as the first energy at which ε₁ rises through zero with an ε₂ under 2, or under 5 if that zero is sharp. The strongest peak of energy loss can lie far higher. Over 8 eV ε₁ often grazes zero, so the plasmon can be many eV wide, and another zero could have counted. Its energy hasn't been tested against measurement."], "structure": {"cell": {"a": 4.651, "c": 11.435}, "sites": [["Sc", "1a", 0, 0, 0], ["Sc", "1b", 0, 0, 0.5], ["Sc", "2d", "1/3", "2/3", 0.1717], ["Mg", "2d", "1/3", "2/3", 0.666], ["Zn", "2c", 0, 0, 0.2501], ["Zn", "2d", "1/3", "2/3", 0.4187], ["Zn", "2d", "1/3", "2/3", 0.9176]], "relaxed_in": "r²SCAN", "starting_structure": "a calculated one from the Alexandria database"}, "values": {"unscreened_plasma_energy_of_free_electrons_eV": 3.54, "polarisation_of_plasmon_and_onset": "none, as they are those of the mean ε", "lowest_plasmon_eV": 13.19, "interband_onset_eV": null, "reflectance_percent": {"450 nm": 48, "550 nm": 49, "633 nm": 48, "650 nm": 48}, "permittivity_at_633_nm": {"ε1": 0.9, "ε2": 15}, "dip_in_reflectance": {"wavelength_nm": 410, "reflectance_percent": 46}, "interband_ε2": {"0.5 eV": 83, "0.75 eV": 47, "1 eV": 31, "1.25 eV": 22, "1.5 eV": 16, "2 eV": 15, "3 eV": 13, "5 eV": 7.7}, "colour_CIELAB": {"L*": 75, "a*": -1, "b*": 1, "C*": 1}, "sunlight_absorbed_by_an_opaque_piece_percent": 42, "daylight_through_a_10_nm_film_percent": 28, "width_of_hyperbolic_range_eV": 0.0, "absorption_of_a_small_sphere_in_water_um2_per_um3": {"400 to 700 nm": 17, "700 to 1350 nm": 7.1}, "mean_interband_ε2_from_800_to_2500_nm": 37}, "ground_state": {"method": "r²SCAN", "program": "dft", "energy_above_hull_meV_per_atom": 6, "magnetic_order": "none"}, "notes_on_the_results": {"notes": ["The free electrons' plasma energy is 3.54 eV (3.5 across c and 3.6 along c). The mean ε₁ first rises through zero at 1.82 eV, but with an ε₂ of 14 that is too damped to count as a plasmon. The lowest zero that is sharp, or has little loss, is the plasmon at 13.19 eV.", "The mean ε₂ of the transitions between bands is already over 1 at 0.3 eV, the lowest energy that is looked at, so no onset is given. A clear window, in which it stays under 1 just above the plasmon, is looked for only where the plasmon lies under 5 eV.", "At 633 nm, by axis, ε is 1.5 + 16i across c and −0.21 + 14i along c.", "The absorption of a small sphere of it in water has no strong, clear peak between 0.5 and 5 eV, but rises to 69 μm² per μm³ by 5 eV. The sphere's plasmon needs ε₁ near −3.5 and a small ε₂.", "From 2.86 eV to 3.27 eV, ε₁ is negative for one polarisation and positive for another, and that is the widest of several such stretches. But to count as hyperbolic it has to be larger in size than ε₂ in both, and no such range is 0.05 eV wide. Within that stretch it comes nearest at 3.19 eV, where ε is −0.94 + 14i across c and 0.96 + 13i along c."]}, "run_times": {"this_property": ["r²SCAN single point with independent-particle optics (12 atoms, 400 k-points, 152 bands, k·p interpolation between the k-points): 99 s on 4 vCPUs (AMD EPYC)."]}}